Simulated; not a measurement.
{"formula": "Ba3Y2WO9", "space_group": "P-3m1", "property": "quasiparticle band gap", "method": {"name": "G₀W₀ from r²SCAN, without phonons or spin–orbit coupling, but for the values that name the coupling", "program": "dft", "known_error": "In our tests on 47 oxides of early transition metals, G₀W₀ from r²SCAN was nearly always too wide: by 0.3 eV on average against ten band gaps, and by 1.2 against 37 edges of absorption. With Ti, V or Cr that is probably partly because our basis is incomplete."}, "notes": ["For the gap with spin–orbit coupling, each band edge is moved as the coupling moves it in r²SCAN.", "Excitons absorb light below this gap: by some tens of meV in a covalent semiconductor, by up to several tenths of an eV in an oxide, and by 1 to 4 eV where molecular ions or separate groups, such as NO₂⁻ or VO₄³⁻, hold them.", "The DFT code gives the quasiparticle levels, and our own scripts extrapolate them in plane waves and k-points and interpolate them onto a denser mesh of k-points."], "caution": "Some of these results are doubtful; see the notes after them.", "values": {"band_gap_eV": 4.42, "gap_type": "indirect", "valence_top_at": "A", "conduction_bottom_at": "Γ", "least_direct_gap_eV": 4.5, "least_direct_gap_at": "Γ", "numerical_error_eV": 0.07, "quasiparticle_weight_at_valence_top": 0.76, "quasiparticle_weight_at_conduction_bottom": 0.81, "gap_between_the_same_states_in_r²SCAN_eV": 2.94, "gap_between_the_same_states_with_bare_exchange_eV": 12.7, "band_gap_with_spin_orbit_eV": 4.35, "least_direct_gap_with_spin_orbit_eV": 4.43}, "structure": {"cell": {"a": 6.041, "c": 7.373}, "sites": [["Ba", "1a", 0, 0, 0], ["Ba", "2d", "1/3", "2/3", 0.3137], ["Y", "2d", "1/3", "2/3", 0.8285], ["W", "1b", 0, 0, 0.5], ["O", "3e", 0.5, 0, 0], ["O", "6i", 0.1511, 0.8489, 0.6496]], "relaxed_in": "r²SCAN", "starting_structure": "a guess, made by putting other elements into another crystal's structure, and relaxing or resizing it with learned potentials"}, "ground_state": {"method": "r²SCAN", "program": "dft", "energy_above_hull_meV_per_atom": 0, "band_gap_eV": 2.94, "band_gap_with_spin_orbit_eV": 2.87, "magnetic_order": "none"}, "notes_on_the_results": {"notes": ["Those differ slightly, which adds to the error of any difference between the runs, and can by itself fail a check.", "On 36 k-points, with the screening and the empty bands cut off at 100 eV, G₀W₀'s gap is an unconverged 4.20 eV. Extrapolating the mesh, from 18 and 36 points, changes that by 0.00 eV. Extrapolating the basis, by runs with harder PAW files and cutoffs of up to 260 eV on a coarser mesh, and by a remainder that is fitted to higher cutoffs in small cells, changes it by +0.22 eV. The numerical error is about ±0.07 eV, mostly from the basis."]}, "run_times": {"this_property": ["G₀W₀@r²SCAN quasiparticle energies with their ground state, 2 runs (15 atoms, 589 bands, 100 eV screening cutoff): 21 s (2×2×2 k-mesh) and 27 s (18 k-points) on 4 vCPUs (AMD EPYC).", "G₀W₀@r²SCAN quasiparticle energies with their ground state (15 atoms, 36 k-points, 589 bands, 100 eV screening cutoff): 23 s on 16 vCPUs (AMD EPYC).", "G₀W₀@r²SCAN quasiparticle energies with their ground state (15 atoms, 2×2×2 k-mesh, 636 bands, 105 eV screening cutoff): 3.6 min on 4 vCPUs (AMD EPYC).", "G₀W₀@r²SCAN quasiparticle energies with their ground state, 2 runs (15 atoms, 2×2×2 k-mesh): 4.1 min (1,188 bands, 165 eV screening cutoff) and 19 min (2,285 bands, 260 eV screening cutoff) on 16 vCPUs (AMD EPYC).", "r²SCAN single point with band energies (15 atoms, 36 k-points, bands at 8 k-points): 8 s on 4 vCPUs (AMD EPYC).", "r²SCAN+SOC single point with band energies (15 atoms, 36 k-points, with a search for the band edges over many further k-points): 16 s on 16 vCPUs (AMD EPYC).", "Together these used 6.6 vCPU-hours."]}}